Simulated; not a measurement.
{"formula": "Y6PdSe2S3", "space_group": "C2/m", "property": "Bader charges", "method": {"name": "r²SCAN, with Bader's analysis of the density", "program": "our DFT code", "known_error": "In our tests on over 100 crystals, our DFT code's and VASP's mean charges of an element differed by 0.01 e in the median, and by about 0.3 e at most, in perchlorates, where our DFT code's match a calculation with all the electrons."}, "notes": ["Sites are numbered by element in the order of the structure's list, and are given only where an element's atoms differ by 0.05 e or more.", "A Bader charge is not an oxidation state: in a salt it's usually smaller, and in an alloy it also counts how the atoms share the space.", "Our own script averages the atoms' charges, and gives any maximum of the density on a bond between two like atoms of a non-metal or metalloid to those atoms.", "Electrons between the atoms, as in an electride, count as an atom's unless the density has a maximum there."], "structure": {"cell": {"a": 17.509, "b": 3.951, "c": 8.07, "beta": 103.2}, "sites": [["Y", "4i", 0.1633, 0, 0.5954], ["Y", "4i", 0.1675, 0, 0.0739], ["Y", "4i", 0.4968, 0, 0.2445], ["Pd", "2a", 0, 0, 0], ["Se", "4i", 0.3322, 0, 0.6616], ["S", "2c", 0, 0, 0.5], ["S", "4i", 0.33, 0, 0.1659]], "relaxed_in": "r²SCAN", "starting_structure": "a calculated one from the Alexandria database"}, "values": {"mean_charges_e": {"Y": 1.73, "Pd": -2.14, "Se": -1.58, "S": -1.7}, "charges_of_unlike_sites_e": {"S1": -1.65, "S2": -1.72}, "mean_basin_volumes_Å3": {"Y": 15.6, "Pd": 32.9, "Se": 30.9, "S": 27.7}}, "ground_state": {"method": "r²SCAN", "program": "our DFT code", "energy_above_hull_meV_per_atom": 27, "magnetic_order": "none"}, "run_times": {"this_property": ["Our DFT code, r²SCAN single point with Bader charges (12 atoms, 405 k-points): 21 s on 16 vCPUs (AMD EPYC)."]}}